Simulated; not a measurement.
{"formula": "C14H15Cl2N3Zn", "space_group": "P-1", "property": "band gap", "method": {"name": "HSE06, without phonons or spin–orbit coupling, but for the values that name the coupling", "program": "dft", "known_error": ""}, "notes": ["Coordinates of k are in the reciprocal axes of the conventional cell."], "structure": {"cell": {"a": 6.877, "b": 7.239, "c": 15.157, "alpha": 93.06, "beta": 95.06, "gamma": 95.75}, "sites": [["N", "2i", 0.0067, 0.2324, 0.284], ["N", "2i", 0.1469, 0.2149, 0.4545], ["N", "2i", 0.1907, 0.7317, 0.0791], ["H", "2i", 0.0399, 0.1487, 0.8648], ["H", "2i", 0.0652, 0.3967, 0.8721], ["H", "2i", 0.1107, 0.7309, 0.2074], ["H", "2i", 0.1689, 0.2441, 0.0011], ["H", "2i", 0.1726, 0.6939, 0.3549], ["H", "2i", 0.1759, 0.2245, 0.6761], ["H", "2i", 0.2474, 0.2282, 0.1609], ["H", "2i", 0.2597, 0.7049, 0.6705], ["H", "2i", 0.3057, 0.6742, 0.5111], ["H", "2i", 0.3628, 0.7705, 0.7984], ["H", "2i", 0.3697, 0.1719, 0.5494], ["H", "2i", 0.3887, 0.6584, 0.1799], ["H", "2i", 0.4438, 0.7564, 0.9563], ["H", "2i", 0.4317, 0.5754, 0.0721], ["H", "2i", 0.495, 0.8141, 0.1076], ["Zn", "2i", 0.2837, 0.2124, 0.3412], ["C", "2i", 0.0404, 0.7451, 0.563], ["C", "2i", 0.0398, 0.7284, 0.1403], ["C", "2i", 0.0497, 0.7654, 0.8063], ["C", "2i", 0.052, 0.2427, 0.0445], ["C", "2i", 0.0816, 0.721, 0.4078], ["C", "2i", 0.0962, 0.2336, 0.1345], ["C", "2i", 0.1105, 0.7385, 0.6554], ["C", "2i", 0.1092, 0.2345, 0.6093], ["C", "2i", 0.1439, 0.7474, 0.9913], ["C", "2i", 0.1581, 0.7107, 0.4951], ["C", "2i", 0.2195, 0.2048, 0.5382], ["C", "2i", 0.2453, 0.7628, 0.8415], ["C", "2i", 0.2913, 0.7547, 0.9313], ["C", "2i", 0.3871, 0.6932, 0.111], ["Cl", "2i", 0.4448, 0.9767, 0.3065], ["Cl", "2i", 0.4591, 0.4853, 0.3327]], "relaxed_in": "r²SCAN+rVV10", "starting_structure": "a measured one from the Crystallography Open Database"}, "values": {"band_gap_eV": 1.97, "gap_type": "direct", "valence_top_at": "zone-boundary point k = (0.5, 0, −0.5)", "conduction_bottom_at": "zone-boundary point k = (0.5, 0, −0.5)", "least_direct_gap_eV": 1.97, "band_gap_with_spin_orbit_eV": 1.97}, "ground_state": {"method": "r²SCAN+rVV10", "program": "dft", "energy_above_hull_meV_per_atom": 188, "band_gap_eV": 1.43, "magnetic_order": "none"}, "notes_on_the_results": {"notes": ["Spin–orbit coupling doesn't change the gap in r²SCAN on this structure, and so is taken not to change HSE06's."]}, "run_times": {"this_property": ["HSE06 single point with band energies (70 atoms, 12 k-points, bands at 6 k-points): 51 s on 32 vCPUs (Intel Xeon).", "r²SCAN single point, 2 runs (70 atoms): 21 s (16 k-points) and 37 s (60 k-points) on 16 vCPUs (Intel Xeon).", "r²SCAN single point with band energies, 2 runs (70 atoms, 16 k-points): 17 s (bands at 7 k-points) and 41 s (bands at 60 k-points) on 16 vCPUs (Intel Xeon).", "r²SCAN+SOC single point with band energies (70 atoms, 16 k-points, with a search for the band edges over many further k-points): 39 s on 16 vCPUs (Intel Xeon).", "Together these used 69 vCPU-minutes.", "Of these, the runs added for a study of the band edges with spin–orbit coupling (methods run: r²SCAN, r²SCAN+SOC) used 41 vCPU-minutes.", "A calculation may also rest on runs that weren't added for it."]}}